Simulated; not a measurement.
{"formula": "Sr3UO2(TeO3)4", "space_group": "C2/c", "property": "band gap", "method": {"name": "HSE06, without phonons or spin–orbit coupling, but for the values that name the coupling", "program": "dft", "known_error": ""}, "notes": ["HSE06's band edges were sought on its k-mesh, at points where the ground state's bands lie at or near their edges, and where its own levels pointed to a narrower gap. So a place that symmetry doesn't fix is usually taken from those bands, and is only rough.", "The change that spin–orbit coupling makes to the gap is from HSE06 made self-consistent with it.", "HSE06's band edges weren't searched for again with the coupling, so its gap with that may really be narrower.", "Coordinates of k are in the reciprocal axes of the conventional cell."], "caution": "The crystal's structure or ground state is in some doubt; see the notes after the results.", "structure": {"cell": {"a": 20.728, "b": 5.677, "c": 13.18, "beta": 93.81}, "sites": [["Sr", "4e", 0, 0.7205, 0.25], ["Sr", "8f", 0.0602, 0.2319, 0.057], ["U", "4c", 0.25, 0.25, 0], ["Te", "8f", 0.1009, 0.2759, 0.3708], ["Te", "8f", 0.1735, 0.2894, 0.6624], ["O", "8f", 0.0407, 0.4933, 0.4136], ["O", "8f", 0.0445, 0.0202, 0.3838], ["O", "8f", 0.0883, 0.3653, 0.2341], ["O", "8f", 0.0917, 0.169, 0.6343], ["O", "8f", 0.1699, 0.4752, 0.0592], ["O", "8f", 0.1929, 0.1562, 0.8965], ["O", "8f", 0.2172, 0.0517, 0.5938]], "relaxed_in": "r²SCAN", "starting_structure": "a measured one from the Crystallography Open Database"}, "values": {"band_gap_eV": 3.71, "gap_type": "direct", "valence_top_at": "near k = (0, 0.37, 0)", "conduction_bottom_at": "near k = (0, 0.37, 0)", "least_direct_gap_eV": 3.71, "band_gap_with_spin_orbit_eV": 3.55, "least_direct_gap_with_spin_orbit_eV": 3.55}, "ground_state": {"method": "r²SCAN", "program": "dft", "energy_above_hull_meV_per_atom": 0, "band_gap_eV": 2.22, "band_gap_with_spin_orbit_eV": 2.09, "magnetic_order": "none"}, "notes_on_the_results": {"notes": ["The conduction bands are as low at the zone-boundary point k = (0.5, 0.5, −0.5), to within 0.01 eV.", "A uranyl group also absorbs light from about 2.5 eV (Skrodzki et al., 2018, Sci. Rep. 8, 11629), by an excitation within the group, which a band gap leaves out.", "The remaining notes are on the crystal's structure and ground state.", "The ground state's band edges weren't searched for again with spin–orbit coupling, so its gap with that may be too wide."]}, "run_times": {"this_property": ["HSE06 single point with band energies (44 atoms, 15 k-points, bands at 6 k-points): 7.0 min on 32 vCPUs (AMD EPYC).", "HSE06 single point with band energies (44 atoms, 9 k-points, bands at 3 k-points): 8.5 min on 16 vCPUs (AMD EPYC).", "HSE06+SOC single point with band energies (44 atoms, 9 k-points, bands at 3 k-points): 24 min on 32 vCPUs (AMD EPYC).", "Together these used 19 vCPU-hours."]}}